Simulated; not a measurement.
{"material": "amorphous SiO₂/largely crystalline HfO₂ with an oxide layer of Ba, at 10.9×10¹⁴ cations/cm²", "family": "thinner and thicker dipole layers between amorphous silica and largely crystalline hafnia", "design": {"dopant": "Ba", "codopant": null, "share": 50, "cations": 12}, "added_cations_1e14_per_cm2": {"Ba": 10.88}, "method": "Learned potentials made this structure. NEP89 quenched the two films, and PET-MAD relaxed them, and then, with every mass set to 25 u, melted the middle of the stack at 5000 K, held it at 3200 K for 4.5 ps, cooled it to 1400 K in 9 ps and then to 100 K, and relaxed it. r²SCAN at 500 eV (PAW, Γ point, dipole correction) then relaxed it for up to 12 steps, towards 0.12 eV/Å. Atoms tagged 0 stayed where the potentials put them, and those tagged 2 moved as one body. The undoped stacks' and crystalline oxides' values were calculated beforehand in the DFT code, with the same PAW files. A threshold shift is the vacuum step of a blank, which is the same stack with a layer of HfO₂, less this stack's. The blank's layer has as many cations as this one. What HSE06 adds to the blank is taken from a blank with eight. No cell was tested for whether bonds still join the silica to the hafnia.", "check_against_measurements": "At this dose the method failed its check. With La, Al and Y, mean shifts from the blank were 0.37 V off, where predicting no shift gives 0.29, though the three came out in the measured order. From the stack with no layer, which wasn't the check's zero, they were 0.20 V off. The measured values were interpolated or scaled from other doses, and the other elements and quantities are unchecked at this one. No measured shift was compared for Ba.", "limits": "There is no silicon channel, gate metal or fixed charge, and the layer was put at the interface by hand. The potentials have no explicit long-range electrostatics. PET-MAD's energies favour large dipoles more than r²SCAN's do, so it probably exaggerates differences between layers. The slab's free faces can set its gap. The melt's height is fixed by an assumed volume for each oxide, which the added thickness mostly repeats.", "note": "This is one small glass. Its step scatters from glass to glass by 0.6 to 1.2 V, depending on the layer, so only the mean of many is a prediction. A state's shares are as the DFT code divides it among the atoms, and another division would give other shares.", "zero_of_the_shifts": "The blank only adds HfO₂ to HfO₂, which should shift nothing, yet its vacuum step lies 0.41 ± 0.05 V from that of the stack with no layer, for an unknown cause. So the zero of these shifts is unsure by about that much, and those from the blank were mostly more negative than the measured ones.", "threshold_shift_of_all_cells_V": {"mean": -1.905, "standard_error": 0.092, "cells": 128, "mean_from_the_stack_with_no_layer": -1.495}, "r2SCAN": {"vacuum_step_hafnia_less_silica_eV": 1.745, "slab_gap_eV": 1.507, "highest_filled_state_shares": {"O": 0.82, "Si": 0.0, "Hf": 0.0, "Ba": 0.17}, "lowest_empty_state_shares": {"O": 0.58, "Si": 0.37, "Hf": 0.0, "Ba": 0.05}, "threshold_shift_V": -3.092, "largest_force_left_eV_per_angstrom": 0.21, "dopants": {"Ba": {"effective_coordination_number": 4.76, "oxygen_bond_angstrom": 2.646, "share_of_its_oxygens_on_Si": 0.56, "share_of_its_oxygens_on_Hf": 0.38}}, "Si_O_Si_bridges": 42, "oxygens_on_one_Si": 12, "O_O_bonds": 0}, "HSE06_on_that_structure": {"vacuum_step_hafnia_less_silica_eV": 1.715, "slab_gap_eV": 2.387}, "structure_from_the_learned_potentials": {"cell_angstrom": [10.5, 10.5, 31.0], "elements": "O Si Si Si O O O Si O O O O O O O Si O O Si Si O O Si O O Si O O Si O Si O Si O Si O O O Si O O O O O Si Si O O O Si O O O O Si O O Si O O O O O Si O Si O Si Si Si O O O O Hf O O O Hf Hf O Hf O Hf Hf O O Hf O O O O Hf O O O O Hf Hf O O O Hf O O Hf O O O O Hf O Hf Hf O O Hf Hf Hf O O O O O O O O O Hf O O Hf Hf Hf Hf O O O O Hf O O O O O Ba O O Ba Ba O O Ba Ba O Ba Ba Ba O O O O Ba O Ba Ba O Ba", "tags": "000101011001010100111011011100010111100000010000100101010111101011000101121212111112222212121112122222221121222112121211212212111121221211222111111111111111111111111111", "positions_angstrom": [[7.743, 0.365, 5.469], [9.655, 6.299, 8.088], [7.18, 1.645, 6.344], [8.578, 7.035, 11.072], [1.966, 5.513, 5.671], [2.69, 4.13, 9.592], [10.245, 7.582, 7.303], [2.168, 8.307, 9.859], [2.548, 2.311, 12.966], [6.762, 8.245, 5.274], [7.498, 1.3, 7.922], [1.208, 9.127, 10.955], [8.402, 5.485, 7.437], [5.622, 9.454, 11.716], [0.429, 5.288, 8.009], [1.497, 9.338, 12.56], [3.124, 0.401, 6.695], [3.268, 7.054, 7.433], [5.29, 7.849, 14.81], [1.588, 5.23, 10.327], [7.186, 6.257, 11.204], [9.973, 4.476, 5.717], [6.056, 5.19, 10.556], [4.62, 7.557, 13.221], [5.882, 6.712, 7.262], [0.681, 6.39, 12.838], [8.26, 8.579, 11.498], [7.328, 10.391, 10.011], [1.796, 0.036, 7.565], [5.55, 1.588, 6.144], [4.544, 6.226, 8.02], [1.656, 6.774, 9.622], [3.195, 3.532, 8.112], [9.177, 6.795, 9.546], [10.252, 4.178, 14.818], [8.744, 4.506, 14.416], [0.7, 5.413, 14.12], [1.057, 1.199, 8.46], [6.973, 10.341, 8.471], [4.412, 6.795, 5.135], [4.245, 4.676, 7.637], [9.366, 8.758, 5.283], [4.045, 2.17, 8.22], [1.898, 5.788, 11.883], [7.913, 9.271, 5.864], [8.308, 4.665, 6.04], [7.144, 5.593, 5.236], [2.264, 9.379, 8.611], [0.316, 4.294, 10.481], [2.872, 6.86, 5.855], [5.365, 10.351, 8.113], [5.04, 6.113, 9.569], [7.734, 9.245, 7.512], [3.621, 8.173, 10.607], [6.051, 6.814, 5.65], [2.122, 1.251, 15.31], [7.751, 3.126, 6.014], [7.227, 9.844, 11.581], [0.872, 0.222, 13.13], [3.128, 9.612, 12.624], [0.045, 4.089, 16.368], [1.903, 3.441, 7.1], [9.763, 6.537, 12.081], [0.908, 4.65, 6.577], [1.127, 7.938, 13.317], [4.306, 8.584, 12.024], [0.64, 10.018, 6.594], [0.274, 8.526, 6.103], [4.538, 0.976, 7.262], [1.425, 1.678, 13.943], [1.712, 7.989, 5.465], [7.488, 0.484, 12.65], [3.681, 2.857, 19.966], [2.192, 5.712, 24.044], [9.991, 2.139, 21.628], [10.165, 2.217, 23.837], [7.19, 7.435, 18.309], [2.193, 9.213, 24.047], [4.815, 2.299, 21.679], [4.897, 5.561, 21.787], [6.089, 0.516, 22.22], [9.916, 5.69, 21.661], [0.833, 0.41, 22.168], [3.658, 9.212, 25.444], [6.323, 0.469, 24.342], [7.438, 2.22, 24.045], [4.91, 5.718, 23.86], [6.323, 7.467, 24.343], [3.337, 5.902, 20.568], [4.953, 0.466, 25.817], [5.794, 7.468, 22.136], [7.769, 3.969, 25.861], [9.899, 9.216, 21.69], [6.147, 3.945, 22.164], [0.854, 3.94, 22.227], [7.435, 9.218, 24.047], [8.63, 9.13, 19.998], [3.658, 2.211, 25.444], [8.915, 2.217, 25.425], [10.208, 7.467, 25.792], [7.767, 0.47, 25.86], [10.164, 5.716, 23.837], [3.657, 5.712, 25.442], [4.91, 9.217, 23.861], [0.849, 7.437, 22.116], [2.126, 0.296, 20.315], [2.51, 7.461, 25.86], [8.814, 0.457, 21.778], [2.51, 3.962, 25.86], [4.954, 7.463, 25.817], [1.079, 0.462, 24.325], [7.124, 3.843, 18.215], [1.95, 7.384, 20.22], [1.078, 3.962, 24.322], [3.626, 0.617, 21.627], [2.51, 0.462, 25.865], [7.472, 3.961, 20.118], [8.915, 5.716, 25.425], [2.228, 4.036, 20.736], [3.346, 8.799, 20.637], [10.209, 3.964, 25.793], [8.76, 7.443, 21.905], [10.206, 0.467, 25.793], [4.954, 3.966, 25.818], [6.081, 9.254, 20.217], [4.911, 2.219, 23.861], [6.986, 0.428, 18.098], [8.829, 2.123, 19.849], [4.879, 9.416, 21.786], [2.718, 0.317, 18.464], [2.193, 2.211, 24.046], [7.33, 7.399, 20.304], [1.078, 7.463, 24.322], [8.914, 9.216, 25.425], [7.468, 0.445, 20.026], [7.437, 5.717, 24.045], [0.833, 5.559, 20.163], [8.66, 5.777, 20.001], [7.768, 7.466, 25.859], [6.323, 3.968, 24.343], [10.164, 9.217, 23.837], [0.757, 9.225, 20.128], [3.579, 3.949, 22.225], [8.89, 3.898, 21.736], [1.077, 2.196, 20.229], [2.263, 1.55, 10.599], [6.96, 4.037, 9.879], [4.811, 6.549, 15.643], [4.798, 8.394, 18.086], [10.472, 1.968, 17.73], [6.886, 7.996, 14.789], [2.035, 7.588, 18.296], [9.794, 7.828, 18.047], [7.864, 10.178, 15.667], [10.02, 9.948, 16.697], [4.637, 0.966, 14.057], [1.939, 9.42, 16.355], [5.117, 2.249, 17.865], [5.255, 4.603, 11.818], [4.63, 9.228, 15.415], [6.128, 5.644, 20.231], [0.15, 2.7, 14.072], [7.176, 5.441, 16.322], [5.624, 3.068, 14.786], [7.322, 3.245, 12.87], [3.808, 4.788, 13.87], [6.238, 2.17, 20.234], [9.102, 3.024, 9.254]]}, "structure_after_r2SCAN": {"cell_angstrom": [10.5, 10.5, 31.0], "elements": "O Si Si Si O O O Si O O O O O O O Si O O Si Si O O Si O O Si O O Si O Si O Si O Si O O O Si O O O O O Si Si O O O Si O O O O Si O O Si O O O O O Si O Si O Si Si Si O O O O Hf O O O Hf Hf O Hf O Hf Hf O O Hf O O O O Hf O O O O Hf Hf O O O Hf O O Hf O O O O Hf O Hf Hf O O Hf Hf Hf O O O O O O O O O Hf O O Hf Hf Hf Hf O O O O Hf O O O O O Ba O O Ba Ba O O Ba Ba O Ba Ba Ba O O O O Ba O Ba Ba O Ba", "tags": "000101011001010100111011011100010111100000010000100101010111101011000101121212111112222212121112122222221121222112121211212212111121221211222111111111111111111111111111", "positions_angstrom": [[7.743, 0.365, 5.469], [9.655, 6.299, 8.088], [7.18, 1.645, 6.344], [8.574, 6.9, 11.076], [1.966, 5.513, 5.671], [2.688, 4.089, 9.582], [10.245, 7.582, 7.303], [2.193, 8.257, 9.82], [2.746, 2.03, 12.961], [6.762, 8.245, 5.274], [7.498, 1.3, 7.922], [1.248, 9.019, 10.94], [8.402, 5.485, 7.437], [5.634, 9.35, 11.677], [0.429, 5.288, 8.009], [1.552, 9.167, 12.548], [3.124, 0.401, 6.695], [3.268, 7.054, 7.433], [5.642, 7.374, 14.437], [1.599, 5.191, 10.292], [7.23, 6.043, 11.142], [9.973, 4.476, 5.717], [6.086, 5.038, 10.433], [4.722, 7.221, 12.942], [5.882, 6.712, 7.262], [0.7, 6.255, 12.798], [8.237, 8.447, 11.421], [7.326, 10.344, 10.004], [1.796, 0.036, 7.565], [5.55, 1.588, 6.144], [4.544, 6.226, 8.02], [1.692, 6.726, 9.576], [3.195, 3.532, 8.112], [9.204, 6.767, 9.544], [10.378, 3.942, 14.718], [8.868, 4.136, 14.279], [0.752, 5.229, 14.033], [1.057, 1.199, 8.46], [6.973, 10.341, 8.471], [4.412, 6.795, 5.135], [4.245, 4.676, 7.637], [9.366, 8.758, 5.283], [4.045, 2.17, 8.22], [1.936, 5.708, 11.831], [7.913, 9.271, 5.864], [8.308, 4.665, 6.04], [7.144, 5.593, 5.236], [2.264, 9.379, 8.611], [0.305, 4.288, 10.437], [2.872, 6.86, 5.855], [5.365, 10.351, 8.113], [5.063, 6.083, 9.552], [7.734, 9.245, 7.512], [3.675, 8.156, 10.475], [6.051, 6.814, 5.65], [2.243, 0.853, 15.28], [7.751, 3.126, 6.014], [7.238, 9.718, 11.556], [0.946, 0.078, 13.041], [3.19, 9.355, 12.653], [0.167, 3.963, 16.271], [1.903, 3.441, 7.1], [9.776, 6.416, 12.06], [0.908, 4.65, 6.577], [1.139, 7.783, 13.287], [4.358, 8.399, 11.934], [0.64, 10.018, 6.594], [0.274, 8.526, 6.103], [4.538, 0.976, 7.262], [1.611, 1.402, 13.94], [1.712, 7.989, 5.465], [7.537, 0.32, 12.64], [4.293, 1.897, 19.567], [2.906, 4.813, 23.602], [10.705, 1.248, 21.234], [10.879, 1.318, 23.396], [7.815, 6.621, 17.874], [2.907, 8.314, 23.605], [5.467, 1.406, 21.279], [5.58, 4.678, 21.33], [6.806, -0.385, 21.747], [10.598, 4.825, 21.24], [1.554, -0.44, 21.729], [4.373, 8.312, 25.003], [7.037, -0.431, 23.901], [8.152, 1.321, 23.603], [5.624, 4.819, 23.419], [7.037, 6.567, 23.901], [3.999, 5.0, 20.124], [5.668, -0.434, 25.375], [6.514, 6.559, 21.67], [8.483, 3.069, 25.42], [10.623, 8.315, 21.243], [6.839, 3.07, 21.713], [1.552, 3.038, 21.771], [8.15, 8.319, 23.606], [9.311, 8.23, 19.612], [4.372, 1.312, 25.003], [9.629, 1.318, 24.984], [10.922, 6.568, 25.35], [8.481, -0.43, 25.418], [10.878, 4.817, 23.396], [4.371, 4.813, 25.001], [5.624, 8.318, 23.42], [1.543, 6.548, 21.662], [2.816, -0.499, 19.889], [3.224, 6.562, 25.419], [9.533, -0.453, 21.41], [3.225, 3.063, 25.419], [5.668, 6.564, 25.376], [1.793, -0.437, 23.884], [8.027, 2.853, 17.826], [2.632, 6.523, 19.78], [1.792, 3.062, 23.881], [4.312, -0.297, 21.225], [3.224, -0.438, 25.424], [8.14, 3.07, 19.796], [9.629, 4.816, 24.983], [2.897, 3.17, 20.289], [4.07, 7.845, 20.23], [10.923, 3.064, 25.352], [9.452, 6.553, 21.489], [10.92, -0.433, 25.351], [5.668, 3.066, 25.377], [6.753, 8.377, 19.798], [5.625, 1.319, 23.42], [7.718, -0.369, 17.793], [9.443, 1.241, 19.571], [5.554, 8.509, 21.369], [3.702, -0.608, 18.133], [2.907, 1.311, 23.605], [8.011, 6.559, 19.874], [1.792, 6.564, 23.881], [9.628, 8.317, 24.983], [8.134, -0.476, 19.766], [8.151, 4.818, 23.604], [1.484, 4.696, 19.695], [9.315, 4.9, 19.585], [8.482, 6.567, 25.418], [7.037, 3.068, 23.902], [10.878, 8.317, 23.396], [1.504, 8.399, 19.694], [4.269, 3.069, 21.775], [9.578, 3.036, 21.335], [1.69, 1.31, 19.718], [2.425, 1.411, 10.627], [6.968, 3.962, 9.618], [5.033, 6.181, 15.344], [5.326, 7.7, 17.738], [10.404, 1.497, 17.32], [7.206, 7.244, 14.184], [2.713, 6.705, 17.852], [10.515, 6.378, 17.546], [8.412, 9.114, 15.488], [10.57, 8.79, 16.334], [4.847, 0.644, 14.104], [2.422, 8.77, 16.178], [5.76, 1.272, 17.602], [5.271, 4.337, 11.619], [5.247, 8.824, 15.093], [6.769, 4.726, 19.721], [0.39, 2.479, 14.069], [7.241, 4.681, 16.268], [5.754, 2.857, 14.609], [7.35, 3.03, 12.736], [3.871, 4.52, 13.772], [6.874, 1.303, 19.833], [9.193, 2.929, 9.244]]}, "run_times": ["melt and quench of 2 cells with the learned potential PET-MAD, 64 runs (168 atoms): 2,013 to 5,289 s each on 4 vCPUs (AMD EPYC, Intel Xeon).", "r²SCAN relaxation, 127 runs (168 atoms): 137 to 1,746 s each on 16 vCPUs (AMD EPYC, Intel Xeon).", "HSE06 single point, 4 runs (168 atoms): 495 to 1,125 s each on 16 vCPUs (AMD EPYC, Intel Xeon).", "r²SCAN relaxation (168 atoms): 643 s on 16 vCPUs (AMD EPYC)."]}